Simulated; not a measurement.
{"material": "amorphous C₄₆Si₂₄H₁₉N₁₁ at 2.777 g/cm³", "nominal_atomic_percent": {"C": 46.0, "H": 19.0, "N": 11.0, "Si": 24.0}, "how_its_cells_were_made": "Learned potentials (NEPs) cooled 6 melts of about 113 atoms (starting temperature 4000 K) at 8.8 to 35 K/ps, at the stated density. Of several coolings of each, the amorphous one of lowest energy was annealed by the learned potential PET-MAD. The amorphous ones were 6 from NEP89. VASP, in r²SCAN+rVV10 without spin, then relaxed each glass's atoms at 0 K. Springs hindered gas molecules from forming while it was hot. The density is an input. So fast a quench leaves far more dangling bonds than a real film has, and the composition may really crystallise or unmix.", "cell": "Number 1 of 6. One cell's values scatter about the glass's.", "atoms_in_the_cell": {"C": 52, "H": 22, "N": 12, "Si": 27}, "structure": {"method": "A learned potential's quench, last relaxed in r²SCAN+rVV10 by our DFT code.", "cubic_cell_side_angstrom": 9.798, "positions_angstrom": {"C": [[5.67, 2.51, 6.55], [5.85, 1.78, 3.88], [8.72, 1.96, 3.9], [8.71, 2.34, 6.44], [0.79, 0.21, 7.66], [7.16, 3.55, 2.61], [5.14, 0.66, 1.42], [8.65, 9.07, 6.44], [4.44, 2.1, 4.44], [5.73, 9.29, 4.87], [7.33, 7.36, 9.07], [0.23, 9.69, 1.03], [7.75, 7.89, 6.56], [1.92, 7.7, 5.49], [7.59, 8.44, 0.32], [3.25, 1.71, 6.83], [4.46, 2.01, 6.03], [8.44, 3.35, 3.4], [9.67, 9.01, 7.46], [2.91, 8.78, 5.89], [7.26, 3.36, 8.72], [1.99, 2.95, 4.98], [7.43, 0.04, 9.62], [5.92, 0.32, 3.76], [8.42, 3.63, 1.77], [7.3, 5.98, 9.75], [5.48, 2.13, 1.4], [0.64, 7.41, 9.34], [6.43, 2.27, 2.53], [8.93, 4.38, 4.34], [3.18, 0.9, 7.99], [7.7, 1.12, 0.67], [5.77, 5.35, 7.49], [6.18, 9.79, 2.36], [9.75, 7.6, 7.96], [1.94, 1.71, 4.09], [8.73, 7.27, 3.42], [9.36, 6.81, 2.2], [7.38, 1.05, 2.09], [8.79, 1.52, 5.2], [8.29, 7.07, 7.79], [2.02, 2.47, 6.48], [2.04, 0.17, 8.37], [8.59, 0.11, 5.35], [8.69, 0.99, 2.82], [2.87, 6.73, 7.95], [0.01, 0.34, 2.37], [7.42, 7.55, 3.42], [6.99, 0.26, 8.32], [0.81, 5.01, 6.47], [6.6, 4.95, 2.53], [3.34, 1.14, 3.71]], "H": [[6.06, 2.34, 0.5], [6.15, 5.37, 3.43], [6.56, 2.07, 4.63], [8.17, 9.45, 4.47], [5.36, 6.05, 8.23], [9.3, 7.24, 4.35], [3.59, 4.34, 7.03], [1.32, 0.98, 4.6], [0.78, 0.12, 3.1], [1.18, 8.07, 4.77], [2.41, 9.67, 6.24], [6.15, 3.13, 5.78], [5.7, 0.1, 5.78], [0.38, 3.66, 2.21], [8.55, 5.37, 4.1], [1.41, 1.98, 3.17], [0.59, 6.55, 2.32], [4.1, 0.69, 8.53], [4.48, 2.64, 8.58], [9.49, 0.5, 0.32], [3.45, 5.83, 7.74], [5.23, 0.22, 0.43]], "N": [[3.65, 7.76, 3.46], [0.17, 2.49, 9.13], [5.21, 7.19, 1.3], [4.73, 4.5, 0.14], [2.83, 2.15, 0.79], [4.03, 5.31, 4.97], [2.88, 9.02, 1.24], [2.62, 6.32, 1.23], [3.61, 4.1, 2.61], [2.01, 4.43, 9.03], [1.71, 5.6, 3.71], [1.05, 4.06, 1.56]], "Si": [[8.41, 2.73, 0.14], [1.49, 3.12, 0.22], [0.4, 1.94, 7.43], [3.38, 0.81, 1.78], [3.81, 9.21, 4.38], [1.66, 9.01, 0.06], [6.31, 8.4, 7.82], [6.65, 7.6, 5.06], [2.24, 5.02, 2.23], [9.29, 8.0, 0.83], [2.17, 4.14, 7.35], [3.63, 7.58, 1.77], [0.93, 4.47, 4.73], [8.2, 5.47, 1.55], [5.43, 3.77, 8.45], [7.58, 5.21, 8.01], [8.77, 4.24, 6.25], [7.15, 1.97, 7.52], [1.25, 6.75, 6.89], [6.57, 8.09, 1.86], [4.04, 7.9, 7.11], [3.64, 3.76, 4.28], [5.17, 6.13, 5.96], [5.76, 5.58, 0.94], [4.13, 3.29, 1.19], [2.02, 6.14, 9.44], [2.92, 6.55, 4.46]]}}, "density": {"method": "It's an input.", "g_per_cm3": 2.78}, "pressure": {"method": "The static pressure at that density, in r²SCAN+rVV10 by our DFT code.", "known_error": "It was within 1.5 GPa of VASP's in 19 films. It depends on the quench, and isn't a prediction of a deposited film's stress.", "caution": "Some of these results are doubtful; see the notes after them.", "gpa": 10.5, "notes_on_the_results": {"caution": ["At this density the quenched network is strongly compressed, so the values below aren't those of a film that is free of stress."]}}, "thermal_conductivity": {"method": "Calculated by the harmonic theory of Allen and Feldman, in r²SCAN+rVV10 without spin, by our plane-wave PAW DFT code. That relaxed the cell's atoms again at its volume, to 0.003 eV/Å, and found its force constants by perturbation theory, at 500 eV and the k-point (¼, ¼, ¼). They were interpolated to 4×4×4 wavevectors. The long-ranged forces of the Born charges are left out in this cell, where the filled and empty levels at that k-point, which may be a defect's, lie within 0.5 eV, and the levels there are smeared by 0.05 eV. A mode's diffusivity sums its couplings to the others by the heat flux, and we gave that sum's delta function a Gaussian's standard deviation of 2.2 meV, which is four spacings of the lower half of the modes. The modes have Bose–Einstein statistics, and the structure is frozen at every temperature. Anharmonicity, the long free paths of sound waves, any electrons' heat and a film's interfaces are left out.", "known_error": "It failed its check, and can read far too low. For 17 films of silicon nitride, silicon and carbon at room temperature, it gave a median 0.7 of the measured value, and 0.4 to 1.0 for eight in ten. It told them apart no better than one constant does. Hydrogenated silicon came out at a third of the measured value, and a bulk diamond-like carbon at under a tenth. Three carbon films read 0.8 to 1.5 at room temperature, and 0.4 to 0.9 at 100 K.", "cautions": ["Some of these results are doubtful; see the notes after them."], "at_300_k_w_per_m_k": 1.24, "along_x_y_and_z_at_300_k_w_per_m_k": [1.08, 1.37, 1.27], "by_temperature_w_per_m_k": {"100 K": 0.453, "150 K": 0.74, "200 K": 0.959, "250 K": 1.12, "300 K": 1.24, "400 K": 1.4, "500 K": 1.49, "600 K": 1.55}, "notes_on_the_results": {"cautions": ["In this cell, halving or doubling the Gaussian changes the value at 300 K by 10%.", "In this cell, halving or doubling the Gaussian changes the value at 100 K by 25%."]}}, "run_times": ["r²SCAN+rVV10 relaxation, perturbation theory and Allen–Feldman sums in our DFT code (113 atoms): 397 s on 16 vCPUs (AMD EPYC)."]}